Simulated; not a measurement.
{"property": "formation energy and charge levels of a defect in a 2D semiconductor or insulator", "host": "monolayer MoSe₂ (2H)", "formula": "MoSe2", "defect": "Be on a site of Se", "symbol": "Be_Se", "series": ["Atoms on a site of Se, in monolayer MoSe₂, with what is put in changing", "Monolayers with Be on the site of an anion, with the host changing"], "method": "Plane-wave PAW DFT in our DFT code, on a free-standing monolayer that repeats only in its plane, with no symmetry and no vibrations. r²SCAN+rVV10 made 76 rough relaxations in a cell of 48 sites at one k-point, from different sites, remade bonds, random moves and net spins, and from the lowest neutral shapes among 120 relaxations in a learned potential. The search had no starts from the learned potential PET-MAD. In 3,051 other cases its starts gave a neutral form over 0.1 eV (4% of a typical gap) below the other first starts' in 1.0%, and such a form of another defect in 2.4%. That test covered only neutral states. r²SCAN+rVV10 relaxed the lowest few at each charge in the main cell of 108 sites at Γ, and HSE06, which has no dispersion here, relaxed the lowest few of those, and each charge's shape at the next. r²SCAN+rVV10 also tried HSE06's lowest. rev-vdW-DF2 relaxed only r²SCAN+rVV10's lowest, or failing that HSE06's. Each of these three functionals has its own lattice, which is held. Forces were brought under 0.025 eV/Å. The charges from −2 to +2 were tried. The screened hybrid is a single point on HSE06's structure. It is r²SCAN with a share of exact exchange that follows the sheet's calculated screening, from 6% at short range to 100% at long range. Spin–orbit coupling is only in the values that name it, which are single points with any moment along the normal. Each listed charge's lowest state in the main cell was tested by our DFT code's search for lower electronic states. A charged cell is corrected to a lone defect by our own form of the dielectric-slab correction (after Komsa and others, Phys. Rev. X 4, 031044), with r²SCAN+rVV10's static polarisabilities and the far atoms' potentials.", "lab_check_and_known_error": "This kind missed its lab check for levels, sites and ionisation energies, and passed it for the type of doping. The levels were measured by tunnelling in Mo and W dichalcogenides on substrates, while these sheets are free, and are themselves uncertain by 0.1 to 0.35 eV. With spin–orbit shifts added, HSE06's one-electron levels missed 21 measured depths by 0.30 eV on average (14% of the gap, against a mark of 10%), mostly by being shallower, and ordered 87% of clearly different pairs rightly. Its charge transition levels missed 12 by 0.29 eV (15%), the screened hybrid's by 0.27 (14%), and both ordered only 55% rightly. HSE06 had the measured type of doping in 24 of 26 cases, and the site, shape or spin in 10 of 14, some of them measured on thicker crystals, and two hosts' ionisation energies missed by 3% on average. Before doubtful measurements were set aside those were 25 of 29, 10 of 15 and, for three hosts, 6%. No formation energy was checked against a measurement. In r²SCAN+rVV10, and mostly in Mo and W dichalcogenides, a cell about twice as large moved formation energies and levels by 0.02 eV on average (under 1% of the mean energy or gap), though a shallow carrier's can move by 0.2. In that functional VASP repeated 49 formation energies to 0.02 eV on average (0.7% of their mean size), and 99 levels to under 0.01 eV (0.3% of the gap). In 59 cases from across this kind, a search with three times the starts found an HSE06 state that was over 0.1 eV lower (4% of a typical gap) at 10 of 195 charges, by up to 0.85 eV, though at none in a Mo or W dichalcogenide.", "definitions": "A defect counts as named while its guests stay near their sites and no other atom leaves its own by most of a bond. Other defects of the same atoms, such as swaps, weren't searched in full. Charge transition levels are thermodynamic, between the lowest shapes and spins found at each charge, and include the weakly screened energy of charging a sheet in vacuum. Of the band gaps, only the screened hybrid's and G₀W₀'s have that energy too, so a level just beyond another method's edge (a negative depth) can be inside a free sheet's gap. The screened hybrid's depths can be a few tenths of an eV too large, as its gap is mostly wider than G₀W₀'s and lacks spin–orbit coupling. A substrate or a dielectric would narrow the gap, and make donors and acceptors shallower. A carrier spreads over the cell if its mean weight on the outer half of the atoms is over 60% of that on all. A charge that is only such a carrier isn't counted, and a method that doesn't hold a charge has no value for its levels. A defect that is positive at mid-gap acts as a donor, and one that is negative as an acceptor, while a neutral one may still be a deep trap. There two charges are given where a level lies within 0.1 eV, and a neutral defect's spread carrier counts as given up. The screening length is 2π times the in-plane polarisability. One-electron levels are Kohn–Sham eigenvalues above that method's valence band, aligned by the far atoms with no charge correction. They're among the ten bands on either side of the last filled one, less those that spread over the cell. Without spin or spin–orbit coupling each holds two electrons. HSE06's solid reservoirs have r²SCAN+rVV10's cells, which are scaled to its own minimum unless they hold layers, chains or molecules. In a limit that is rich in one of the host's elements, the monolayer sets the other's, and no further compound is considered. A method in which the monolayer is unstable against its elements has no such limits. Heights count from the bent sheet, and nearest atoms are in Å from the defect's middle, with z along the normal. Moments are Hirshfeld's. A small v is a vacancy.", "notes": ["In the screened hybrid the charge -2 is stable over less than 0.15 eV, which is within the method's error."], "host_values": {"lattice_constants_Å": {"HSE06": [3.281], "r²SCAN+rVV10": [3.304], "rev-vdW-DF2": [3.304]}, "bonds_in_HSE06_Å": {"Mo–Se": [2.51]}, "band_gap_eV": {"HSE06": 1.98, "screened hybrid": 2.44, "r²SCAN+rVV10": 1.57, "rev-vdW-DF2": 1.49, "r²SCAN+rVV10 with spin–orbit coupling": 1.46, "G₀W₀ from r²SCAN, on HSE06's structure": 2.18}, "valence_band_from_the_vacuum_eV": {"HSE06": -5.72, "screened hybrid": -5.99, "r²SCAN+rVV10": -5.58, "rev-vdW-DF2": -5.53, "r²SCAN+rVV10 with spin–orbit coupling": -5.48}, "static_screening_length_in_r²SCAN+rVV10_Å": 49.5, "carriers_trapped_by_the_perfect_sheet": {"about": "In the same cells and methods, the sheet with no defect was searched for a pair of holes or of electrons that traps itself, from joined atoms and broken bonds, and in HSE06 for a single carrier, from a few distortions. A positive depth means that they are lower trapped than in the band, and a negative one that the state is metastable. No barrier to trapping was calculated, and none of this was checked against a measurement.", "states": [{"carriers": "an electron", "structure_in_HSE06": "No bond is made or broken. The largest moment is 0.53 μB, on Mo.", "transition": "(0/-1)", "below_the_conduction_band_eV": {"HSE06": -0.29, "screened hybrid": -0.07}}]}, "formation_energy_eV_per_formula_unit": {"HSE06": -2.31, "r²SCAN+rVV10": -2.05, "rev-vdW-DF2": -1.85}}, "formation_energy_when_neutral_eV": {"from hcp Be and solid Se (P3_121)": {"HSE06": 3.72, "r²SCAN+rVV10": 3.81, "rev-vdW-DF2": 3.68}, "on the two limits": "They are lower bounds, since a guest's own compounds with the host's elements may form first, which can raise them by several eV.", "Mo-rich, with Be from hcp Be": {"HSE06": 2.56, "r²SCAN+rVV10": 2.79, "rev-vdW-DF2": 2.75}, "Se-rich, with Be from hcp Be": {"HSE06": 3.72, "r²SCAN+rVV10": 3.81, "rev-vdW-DF2": 3.68}}, "charge_with_the_Fermi_level_at_mid_gap": {"HSE06": "0", "screened hybrid": "0", "r²SCAN+rVV10": "0", "rev-vdW-DF2": "0 or -1"}, "charges_stable_within_the_gap": {"HSE06": [1, 0, -1], "screened hybrid": [1, 0, -1, -2]}, "charge_transition_levels": [{"transition": "(+2/+1)", "from_the_vacuum_eV": {"HSE06": -6.13, "screened hybrid": -6.12, "r²SCAN+rVV10": -6.12, "rev-vdW-DF2": -6.05, "r²SCAN+rVV10 with spin–orbit coupling": -6.11}, "above_the_valence_band_eV": {"HSE06": -0.41, "screened hybrid": -0.14, "r²SCAN+rVV10": -0.54, "rev-vdW-DF2": -0.51, "r²SCAN+rVV10 with spin–orbit coupling": -0.63}, "below_the_conduction_band_eV": {"HSE06": 2.38, "screened hybrid": 2.57, "r²SCAN+rVV10": 2.11, "rev-vdW-DF2": 2.01, "r²SCAN+rVV10 with spin–orbit coupling": 2.09}}, {"transition": "(+1/0)", "from_the_vacuum_eV": {"HSE06": -5.21, "screened hybrid": -5.19, "r²SCAN+rVV10": -5.22, "rev-vdW-DF2": -5.24, "r²SCAN+rVV10 with spin–orbit coupling": -5.22}, "above_the_valence_band_eV": {"HSE06": 0.51, "screened hybrid": 0.79, "r²SCAN+rVV10": 0.36, "rev-vdW-DF2": 0.29, "r²SCAN+rVV10 with spin–orbit coupling": 0.26}, "below_the_conduction_band_eV": {"HSE06": 1.47, "screened hybrid": 1.64, "r²SCAN+rVV10": 1.21, "rev-vdW-DF2": 1.2, "r²SCAN+rVV10 with spin–orbit coupling": 1.2}}, {"transition": "(0/-1)", "from_the_vacuum_eV": {"HSE06": -4.63, "screened hybrid": -4.61, "r²SCAN+rVV10": -4.65, "rev-vdW-DF2": -4.7, "r²SCAN+rVV10 with spin–orbit coupling": -4.65}, "above_the_valence_band_eV": {"HSE06": 1.09, "screened hybrid": 1.38, "r²SCAN+rVV10": 0.93, "rev-vdW-DF2": 0.83, "r²SCAN+rVV10 with spin–orbit coupling": 0.83}, "below_the_conduction_band_eV": {"HSE06": 0.89, "screened hybrid": 1.06, "r²SCAN+rVV10": 0.64, "rev-vdW-DF2": 0.66, "r²SCAN+rVV10 with spin–orbit coupling": 0.63}}, {"transition": "(-1/-2)", "caution": "Some of these results are doubtful; see the notes after them.", "from_the_vacuum_eV": {"HSE06": -3.69, "screened hybrid": -3.66, "r²SCAN+rVV10": -3.7, "rev-vdW-DF2": -3.75, "r²SCAN+rVV10 with spin–orbit coupling": -3.69}, "above_the_valence_band_eV": {"HSE06": 2.03, "screened hybrid": 2.33, "r²SCAN+rVV10": 1.88, "rev-vdW-DF2": 1.79, "r²SCAN+rVV10 with spin–orbit coupling": 1.79}, "below_the_conduction_band_eV": {"HSE06": -0.06, "screened hybrid": 0.11, "r²SCAN+rVV10": -0.31, "rev-vdW-DF2": -0.29, "r²SCAN+rVV10 with spin–orbit coupling": -0.33}, "notes_on_the_results": {"caution": ["In the screened hybrid the perfect sheet's own level for trapped electrons is deeper than this one or within 0.2 eV of it, so in this step the defect holds them little better, if at all."]}}], "agreement_of_the_methods": "HSE06, r²SCAN+rVV10 and rev-vdW-DF2 agree on the sign of the formation energy from the elements, and span 0.13 eV, or 3% of the largest. HSE06, screened hybrid, r²SCAN+rVV10 and rev-vdW-DF2 agree on its charge at mid-gap, though a level lies close to there. From the vacuum, the 4 functionals' (+2/+1) levels span 0.08 eV, or 4% of HSE06's gap. From the vacuum, the 4 functionals' (+1/0) levels span 0.05 eV, or 3% of HSE06's gap. From the vacuum, the 4 functionals' (0/-1) levels span 0.09 eV, or 5% of HSE06's gap. From the vacuum, the 4 functionals' (-1/-2) levels span 0.09 eV, or 5% of HSE06's gap.", "states": [{"charge": 2, "method": "HSE06", "net_spin_μB": 0, "structure": "One Be lies 1.60 Å from the sheet's middle plane, in a hollow, with 2 Se at 2.14 Å and 3 Mo at 2.38 (×2) and 2.74 Å. A site of Se is empty, and around it Mo–Mo is 3.20 Å, against 3.28 Å in the perfect sheet.", "Bader_charges_e": ["Be +1.20"], "one_electron_levels_in_the_gap_eV": {"HSE06": ["0.96: empty, 68% on Mo, 27% on Se, 5% on Be", "1.11: empty, 68% on Mo, 29% on Se", "1.71: empty, 58% on Mo, 29% on Se, 12% on Be"], "r²SCAN+rVV10 with spin–orbit coupling": ["0.47 (×2): empty", "0.59 (×2): empty", "1.20 (×2): empty"]}, "charge_correction_eV": 2.88, "nearest_atoms": ["Be 0.00 0.74 1.59", "Se -1.67 2.07 1.75", "Se 1.67 2.07 1.75", "Mo -1.60 0.19 -0.07", "Mo 1.60 0.19 -0.07", "Mo 0.00 -2.58 -0.07", "Mo 0.00 3.01 0.04", "Se 1.60 -3.52 1.61", "Se -1.60 -3.52 1.61", "Se -3.22 -0.75 1.60", "Se 3.22 -0.75 1.60", "Se 0.00 -0.73 -1.74", "Se -1.65 2.10 -1.65", "Se 1.65 2.10 -1.65"]}, {"charge": 1, "method": "HSE06", "net_spin_μB": 1, "structure": "One Be lies 0.14 Å inwards and 1.35 Å sideways from a site of Se, with 2 Se at 2.19 Å and 3 Mo at 2.36 (×2) and 2.82 Å. From it, that site's other neighbours are 1 Mo at 3.48 Å.", "largest_moments_μB": ["Mo 0.52", "Mo 0.52", "Mo -0.10", "Mo -0.08"], "Bader_charges_e": ["Be +1.23"], "one_electron_levels_in_the_gap_eV": {"HSE06": ["0.13: up, filled, 65% on Mo, 30% on Se, 5% on Be", "1.36: up, empty, 70% on Mo, 27% on Se", "1.84: up, empty, 64% on Mo, 27% on Se, 9% on Be", "1.39: down, empty, 68% on Mo, 28% on Se", "1.44: down, empty, 66% on Mo, 27% on Se, 7% on Be", "1.83: down, empty, 65% on Mo, 25% on Se, 9% on Be"], "r²SCAN+rVV10 with spin–orbit coupling": ["0.15: filled", "0.83: empty", "0.87: empty", "0.92: empty", "1.32 (×2): empty"]}, "charge_correction_eV": 0.73, "nearest_atoms": ["Be 0.00 0.67 1.47", "Se -1.65 2.10 1.71", "Se 1.65 2.10 1.71", "Mo -1.68 0.26 -0.14", "Mo 1.67 0.26 -0.14", "Mo 0.00 -2.46 -0.05", "Mo 0.00 3.08 0.00", "Se 1.61 -3.42 1.61", "Se -1.61 -3.42 1.61", "Se 3.25 -0.68 1.58", "Se -3.25 -0.68 1.58", "Se 0.00 -0.65 -1.76", "Se -1.65 2.20 -1.69", "Se 1.65 2.20 -1.69"]}, {"charge": 0, "method": "HSE06", "net_spin_μB": 2, "structure": "One Be lies 0.25 Å inwards from a site of Se, with 3 Mo at 2.39 Å.", "largest_moments_μB": ["Mo 0.50", "Mo 0.50", "Mo 0.50", "Be 0.22"], "Bader_charges_e": ["Be +1.14"], "one_electron_levels_in_the_gap_eV": {"HSE06": ["1.15 (×2): down, empty, 57% on Mo, 25% on Se, 17% on Be"], "r²SCAN+rVV10 with spin–orbit coupling": ["0.67 (×2): empty"]}, "nearest_atoms": ["Be 0.00 0.00 1.33", "Mo -1.64 0.94 -0.12", "Mo 1.64 0.94 -0.12", "Mo 0.00 -1.89 -0.12", "Se 0.00 0.00 -1.77", "Se -1.60 2.78 1.60", "Se 1.61 -2.78 1.60", "Se 1.60 2.78 1.60", "Se -1.61 -2.78 1.60", "Se 3.21 0.00 1.60", "Se -3.21 0.00 1.60"], "next_states_found": [{"higher_by_eV": {"HSE06": 0.04}, "net_spin_μB": 2, "structure": "One Be lies 0.13 Å inwards and 1.35 Å sideways from a site of Se, with 2 Se at 2.20 Å and 3 Mo at 2.34 (×2) and 2.84 Å. From it, that site's other neighbours are 1 Mo at 3.59 Å."}, {"higher_by_eV": {"HSE06": 0.08}, "net_spin_μB": 0, "structure": "One Be lies 0.29 Å inwards and 0.67 Å sideways from a site of Se, with 3 Mo at 2.27 (×2) and 2.77 Å."}]}, {"charge": -1, "method": "HSE06", "net_spin_μB": 1, "structure": "One Be lies 0.38 Å inwards and 0.17 Å sideways from a site of Se, with 3 Mo at 2.29 (×2) and 2.43 Å.", "largest_moments_μB": ["Mo 0.66", "Mo 0.10", "Mo 0.10", "Be 0.08", "Mo -0.06", "Mo -0.06", "Mo 0.05"], "Bader_charges_e": ["Be +1.26"], "one_electron_levels_in_the_gap_eV": {"HSE06": ["0.25 (×2): up, filled, 61% on Mo, 28% on Se, 11% on Be", "0.41: down, filled, 58% on Mo, 26% on Se, 16% on Be", "1.47: down, empty, 60% on Mo, 25% on Se, 16% on Be"], "r²SCAN+rVV10 with spin–orbit coupling": ["0.25: filled", "0.30: filled", "0.39: filled", "0.99: empty"]}, "charge_correction_eV": 0.71, "nearest_atoms": ["Be 0.00 0.00 1.20", "Mo -1.70 0.76 -0.14", "Mo 1.70 0.76 -0.14", "Mo 0.00 -2.04 -0.12", "Se 0.00 -0.16 -1.75", "Se -1.62 2.59 1.59", "Se 1.62 2.59 1.59", "Se 1.62 -2.92 1.59", "Se -1.62 -2.92 1.59", "Se 3.24 -0.17 1.59", "Se -3.24 -0.17 1.59", "Mo 0.00 3.60 -0.05"]}, {"charge": -2, "method": "HSE06", "net_spin_μB": 0, "structure": "One Be lies 0.48 Å inwards from a site of Se, with 3 Mo at 2.30 Å.", "Bader_charges_e": ["Be +1.32"], "one_electron_levels_in_the_gap_eV": {"HSE06": ["0.65 (×2): filled, 60% on Mo, 25% on Se, 15% on Be"], "r²SCAN+rVV10 with spin–orbit coupling": ["0.67 (×4): filled"]}, "charge_correction_eV": 2.88, "nearest_atoms": ["Be 0.00 0.00 1.09", "Mo 1.68 0.97 -0.15", "Mo 0.00 -1.94 -0.15", "Mo -1.68 0.97 -0.15", "Se 0.00 0.00 -1.74", "Se -3.21 0.00 1.58", "Se -1.60 2.78 1.58", "Se 1.60 -2.77 1.57", "Se 1.60 2.78 1.57", "Se 3.20 0.00 1.58", "Se -1.61 -2.77 1.57"]}], "lowest_neutral_shapes_of_the_search": [{"method": "r²SCAN+rVV10, roughly, in the small cell", "above_the_lowest_eV": 0.0, "net_spin_μB": 2, "structure": "One Be lies 0.13 Å inwards and 1.39 Å sideways from a site of Se, with 2 Se at 2.21 Å and 3 Mo at 2.35 (×2) and 2.84 Å. From it, that site's other neighbours are 1 Mo at 3.64 Å."}, {"method": "r²SCAN+rVV10, roughly, in the small cell", "above_the_lowest_eV": 0.02, "net_spin_μB": 0, "structure": "One Be lies 0.29 Å inwards and 0.69 Å sideways from a site of Se, with 3 Mo at 2.29 (×2) and 2.79 Å."}], "run_times": ["r²SCAN+rVV10 single point in our DFT code (48 atoms): 16 s on 4 vCPUs (AMD EPYC).", "r²SCAN+rVV10 rough relaxations of the search, up to eight in turn, in our DFT code, 20 runs (48 atoms): 59 to 1,088 s each on 4 vCPUs (AMD EPYC 9755).", "relaxations with a learned potential, and not DFT (48 atoms): 5 s on one shared H100.", "r²SCAN+rVV10 single point in our DFT code, 7 runs (108 atoms): 37 to 209 s each on 16 vCPUs (AMD EPYC, AMD EPYC 9755, Intel Xeon 6975P-C).", "r²SCAN+rVV10 relaxation in our DFT code, 8 runs (108 atoms): 96 to 340 s each on 16 vCPUs (AMD EPYC 9755, Intel Xeon 6975P-C).", "HSE06 single point in our DFT code (108 atoms): 18 s on one H200.", "HSE06 relaxation in our DFT code, 15 runs (108 atoms): 14 to 41 s each on one H100.", "HSE06 search for a lower electronic state in our DFT code, 7 runs (108 atoms): 41 to 93 s each on one H100.", "r²SCAN+rVV10 search for a lower electronic state in our DFT code, 6 runs (108 atoms): 535 to 1,027 s each on 16 vCPUs (AMD EPYC 9755, Intel Xeon 6975P-C, Intel Xeon Platinum 8375C).", "screened hybrid single point in our DFT code (108 atoms): 23 s on one H200.", "screened hybrid single point with a search for a lower electronic state in our DFT code, 5 runs (108 atoms): 49 to 116 s each on one H100.", "rev-vdW-DF2 single point in our DFT code (108 atoms): 30 s on 16 vCPUs (AMD EPYC).", "rev-vdW-DF2 relaxation with a search for a lower electronic state in our DFT code, 5 runs (108 atoms): 121 to 411 s each on 16 vCPUs (AMD EPYC 9755).", "r²SCAN+rVV10 spin–orbit single point in our DFT code (108 atoms): 14 s on one H200.", "r²SCAN+rVV10 spin–orbit single point with a search for a lower electronic state in our DFT code, 5 runs (108 atoms): 24 to 52 s each on one H100."]}